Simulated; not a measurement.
{"formula": "Li2AgNiF6", "space_group": "P1", "property": "magnetic ordering temperature, exchange couplings and magnons", "method": {"name": "r²SCAN+U (U = 2.4 eV on Ni) fit to collinear orders' energies, with a classical Monte Carlo", "program": "The DFT code and UppASD 6.0.2", "known_error": "On oxides and fluorides with a U it was mostly too low, and came within a quarter of the measured ordering temperature for 7 of 9 in our first test but only 1 of 11 in a second, where it gave 0.1 to 2 times the measured one, and it was far too high for a ferromagnetic iodide."}, "notes": ["These values belong to the calculated collinear order, which may well not be the real one, and another order would have others.", "The couplings are from the energies of collinear orders, with the relaxed crystal held. 28 runs were made, in cells of up to 20 atoms. The k-meshes have 90 to 180 points.", "The Curie–Weiss temperature is much rougher than an ordering temperature, and can have the wrong sign where couplings compete.", "A coupling's neighbours are the number of such pairs that an atom of its first site has, on average.", "With a U the couplings and magnons may still be too strong. Classical spins order too low, which can hide that in the temperature.", "The remaining notes are on the crystal's structure and ground state.", "r²SCAN+U can choose the wrong magnetic order, or give one to a crystal that really has none."], "caution": "Some of these results are doubtful; see the notes after them.", "values": {"curie_temperature_K": null, "mean_field_temperature_K": null, "curie_weiss_temperature_K": -111, "model_keeps_the_order": null, "magnon_bandwidth_meV": null, "mean_spins_with_what_they_induce_μB": {"Ag": 1.0, "Ni": 2.0}, "chief_couplings": [{"pair": "Ag–Ni", "distance_Å": 3.66, "neighbours": 1, "spins": "opposed", "J_meV": -7.2}, {"pair": "Ag–Ni", "distance_Å": 3.66, "neighbours": 1, "spins": "opposed", "J_meV": -6.5}, {"pair": "Ag–Ni", "distance_Å": 3.75, "neighbours": 1, "spins": "opposed", "J_meV": -8.0}, {"pair": "Ag–Ni", "distance_Å": 3.8, "neighbours": 1, "spins": "opposed", "J_meV": -13.9}, {"pair": "Ag–Ni", "distance_Å": 4.13, "neighbours": 1, "spins": "opposed", "J_meV": 0.2}, {"pair": "Ag–Ag", "distance_Å": 5.43, "neighbours": 2, "spins": "parallel", "J_meV": -0.7}]}, "structure": {"cell": {"a": 5.078, "b": 5.272, "c": 5.425, "alpha": 65.27, "beta": 89.72, "gamma": 61.13}, "sites": [["Li", "1a", 0, 0, 0], ["Li", "1a", 0.478, 0.9777, 0.5226], ["Ag", "1a", 0.7149, 0.5459, 0.1436], ["Ni", "1a", 0.208, 0.5513, 0.6262], ["F", "1a", 0.1615, 0.9754, 0.3546], ["F", "1a", 0.2652, 0.1071, 0.8032], ["F", "1a", 0.4375, 0.3913, 0.3718], ["F", "1a", 0.6082, 0.4111, 0.8565], ["F", "1a", 0.8026, 0.7425, 0.3752], ["F", "1a", 0.9498, 0.7339, 0.8617]], "relaxed_in": "r²SCAN+U (U = 2.4 eV on Ni)", "starting_structure": "a calculated one from the Alexandria database"}, "ground_state": {"method": "r²SCAN+U", "program": "dft", "energy_above_hull_meV_per_atom": 40, "magnetic_order": "ferrimagnetic", "kind_of_order_is_decided_in_this_method": false}, "notes_on_the_results": {"notes": ["They are fitted to E = −Σ J e·e over pairs of unit vectors, so a positive J favours parallel spins. There are 16 couplings, out to 5.8 Å, which take in those of longer bonds. Of the couplings, 10 are too small to tell from none, and taken as none. The fit misses the energies by 0.18 meV per spin, where those energies span 36 meV per spin. Divalent silver is like divalent copper, for which KCuF₃ came out over four times too warm, and it has hardly been tested here.", "All of one atom's couplings add up to: Ag +33.9, Ni +35.4 meV. In such a sum each counts as positive where it favours this order. In the model, parallel spins lie 35 meV per spin above this order, with the structure held.", "Cooled in UppASD, the model ends in another collinear order, 0.20 meV per spin below this order. That gain is 1.1% of the cooled state's energy. In that state the Ag–Ni pairs at 4.13 Å that are opposed in this order have a mean cosine of +1.00. The gain is under twice what the fit misses its own energies by, so it doesn't show which state is really lower.", "In a classical Monte Carlo (UppASD) the cooled state orders at 65 K, against 136 K in mean field. Since that state isn't the collinear order that was calculated, neither of its temperatures is given as a value. In one direction its order has next to no stiffness, since its layers or chains are hardly coupled or since couplings cancel, and a lone layer or chain of such spins never quite orders. So the Monte Carlo's figure is only an estimate: the temperature at which the order spreads across the finite sample that was simulated, or across one of its layers. Whether and where the real crystal orders would depend on its anisotropy and on quantum fluctuations, which are left out. In a ferrimagnet the Curie–Weiss temperature describes only the susceptibility far above the transition, and says little about the transition itself.", "With the same couplings, quantum spins that all had one S would have mean-field and Curie–Weiss temperatures (S + 1)/S times as large as these classical ones. But the model's moments differ in size, and if the real spins do too, no such factor holds.", "The remaining notes are on the crystal's structure and ground state.", "The magnetic order is undecided, since the lowest states are too close to rank with confidence.", "The gap depends on the order: in r²SCAN+U and on the same k-points, another state, with opposed spins and no net moment, has a gap that is 0.23 eV wider.", "The crystal has moments on Ag, which has no U, and in our tests on such compounds the gap in r²SCAN+U was typically a third of HSE06's."]}, "run_times": {"this_property": ["r²SCAN+U single point, 28 runs (spin-polarised): from 7 s (10 atoms, 180 k-points) to 56 s (20 atoms, 108 k-points) on 16 vCPUs, summing to 15 min.", "UppASD, classical Heisenberg Monte Carlo temperature scan with the model's ground state (2 spins and 6 couplings per cell, supercells of some thousands of spins): 50 s on 16 vCPUs (AMD EPYC).", "Together these used 4.1 vCPU-hours."]}}